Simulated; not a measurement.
{"formula": "RbLiCrO4", "space_group": "P31c", "property": "Bader charges", "method": {"name": "r²SCAN, with Bader's analysis of the density", "program": "our DFT code", "known_error": "In our tests on over 100 crystals, our DFT code's and VASP's mean charges of an element differed by 0.01 e in the median, and by about 0.3 e at most, in perchlorates, where our DFT code's match a calculation with all the electrons."}, "notes": ["A Bader charge is not an oxidation state: in a salt it's usually smaller, and in an alloy it also counts how the atoms share the space.", "Our own script averages the atoms' charges, and gives any maximum of the density on a bond between two like atoms of a non-metal or metalloid to those atoms.", "The remaining notes are on the crystal's structure and ground state.", "In a chromate or an alkali metal's vanadate, the gap in r²SCAN can be too wide, as four were by 15 to 23% in our tests."], "structure": {"cell": {"a": 5.365, "c": 9.187}, "sites": [["Rb", "2a", 0, 0, 0], ["Li", "2b", "1/3", "2/3", 0.1849], ["Cr", "2b", "1/3", "2/3", 0.7966], ["O", "2b", "1/3", "2/3", 0.9753], ["O", "6c", 0.0371, 0.3841, 0.7397]], "relaxed_in": "r²SCAN", "starting_structure": "a calculated one from the Materials Project"}, "values": {"mean_charges_e": {"Rb": 0.9, "Li": 0.9, "Cr": 2.19, "O": -1.0}, "mean_basin_volumes_Å3": {"Rb": 26.0, "Li": 3.1, "Cr": 7.2, "O": 18.3}}, "ground_state": {"method": "r²SCAN", "program": "our DFT code", "energy_above_hull_meV_per_atom": 0, "magnetic_order": "none"}, "notes_on_the_results": {"notes": ["The basins leave out 4% of the cell, where the density is under 0.001 electrons per bohr³."]}, "run_times": {"this_property": ["Our DFT code, r²SCAN single point with Bader charges (14 atoms, 196 k-points): 18 s on 4 vCPUs (AMD EPYC)."]}}